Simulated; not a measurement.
{"formula": "La3CuGeSe7", "space_group": "P6_3", "property": "relaxed structure and ground state", "method": {"name": "PBEsol", "program": "dft", "in_general": "The crystal is relaxed with density functional theory in a plane-wave PAW code, using PBEsol, a GGA functional, with spin. DFT starts from a learned potential's guess (PET-MAD or PET-OMat) where that lies near the starting structure, and from the starting structure too where the guess goes far. A few collinear magnetic orders are tried wherever a moment survives, and the relaxation keeps the starting symmetry unless such an order lowers it. All this is at 0 K, for perfectly ordered crystals, without zero-point energy, spin–orbit coupling, a Hubbard U or long-range dispersion forces."}, "values": {"volume_Å3_per_atom": 24.8, "density_g_per_cm3": 6.17, "formation_energy_eV_per_atom": -1.416, "band_gap_eV": 1.12, "least_direct_gap_eV": 1.18, "magnetic_order": "none"}, "structure": {"cell": {"a": 10.628, "c": 6.084}, "sites": [["La", "6c", 0.1301, 0.3557, 0], ["Cu", "2a", 0, 0, 0.0241], ["Ge", "2b", "1/3", "2/3", 0.4163], ["Se", "2b", "1/3", "2/3", 0.7999], ["Se", "6c", 0.0927, 0.2534, 0.5132], ["Se", "6c", 0.098, 0.5792, 0.2621]], "relaxed_in": "PBEsol", "starting_structure": "a measured one from the Crystallography Open Database", "before_relaxation": {"space_group": "P6_3", "cell": {"a": 10.725, "c": 6.133}, "sites": [["La", "6c", 0.1296, 0.3563, 0], ["Cu", "2a", 0, 0, 0.0308], ["Ge", "2b", "1/3", "2/3", 0.4151], ["Se", "2b", "1/3", "2/3", 0.794], ["Se", "6c", 0.0925, 0.2543, 0.5158], ["Se", "6c", 0.1014, 0.5807, 0.2646]]}}, "measured": ["Measured at an unlisted temperature: a = 10.725 Å and c = 6.133 Å (Journal of Alloys and Compounds 335, 5, 2002; COD 1531982). The relaxed volume is 2.6% smaller. In the measured cell, the relaxed fractional coordinates put every atom within 0.05 Å of its measured place."], "notes_on_the_results": {"notes": ["Relaxed La₃CuGeSe₇: space group P6_3, 24 atoms in the primitive cell, 24.80 Å³ per atom, 6.17 g/cm³", "Neighbours: La has 8 Se at 2.96 to 3.26 Å and 1 Cu at 3.32 Å. Cu has 3 Se at 2.36 Å, 2 Cu at 3.04 Å and 3 La at 3.32 Å [CuSe₃ trigonal plane]. Ge has 4 Se (1 at 2.33 and 3 at 2.38 Å) [GeSe₄ tetrahedron, angles 106 to 113°]. Se1 has 1 Ge at 2.33 Å and 3 La at 3.15 Å. Se2 has 1 Cu at 2.36 Å and 4 La (2 at 2.96, 1 at 3.11 and 1 at 3.26 Å). Se3 has 1 Ge at 2.38 Å and 3 La (1 at 3.02, 1 at 3.12 and 1 at 3.18 Å). The shortest La–Ge distance is 3.86 Å.", "Formation energy: −1.416 eV per atom, from double hcp La (space group P6_3/mmc), fcc Cu (space group Fm-3m), Ge (space group Fd-3m) and trigonal Se (space group P3_121).", "Magnetism: no moments survive from a start with parallel spins.", "Band gap (PBEsol): 1.12 eV, indirect, from a point near k = (0, 0, 0.1) to a point near k = (0, 0, 0.35). At their nearest, the two edges' k-points lie 0.26 Å⁻¹ apart. The least direct gap is 1.18 eV, at a point near k = (0, 0, 0.31). Here k is in the reciprocal axes of the conventional cell."]}, "run_times": {"this_calculation": ["The learned potential PET-MAD, first guess at the structure, which DFT may not use (24 atoms): 16 s on 4 vCPUs (Intel Xeon).", "PBEsol single point, 2 runs (24 atoms): 90 s (96 k-points) and 1.9 min (36 k-points, spin-polarised) on 4 vCPUs (Intel Xeon).", "PBEsol relaxation (24 atoms, 36 k-points, 6 steps): 41 s on 16 vCPUs (Intel Xeon).", "PBEsol single point with band energies (24 atoms, 36 k-points, bands at 38 k-points): 51 s on 16 vCPUs (AMD EPYC).", "PBEsol single point with band energies (24 atoms, 36 k-points, bands at 18 k-points): 98 s on 4 vCPUs (Intel Xeon).", "Together these used 46 vCPU-minutes."]}}